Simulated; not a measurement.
{"material": "amorphous Hf₀.₈Al₀.₂O₁.₉ on GaN", "family": "amorphous insulators on GaN and silicon carbide", "design": {"channel": "GaN", "host": "Hf", "guest": "Al", "share": 0.2, "nitrogen": 0}, "what": "one periodic stack of amorphous Hf₀.₈Al₀.₂O₁.₉ and GaN(0001), with two interfaces", "formula": "Al8Ga120Hf32H18N120O85", "method": "Quenched from the melt with the learned potential PET-MAD, and partly relaxed in r²SCAN with the channel's inner planes held. The barriers use this stack's line-up, HSE06 edges for the channel, and dielectric-dependent PBE0 edges for the vibrating glass. The channel is two mirrored halves, whose backs are capped with hydrogen and face each other across a gap.", "check_against_measurements": {"summary": "Barriers for holes were compared with 18 photoemission values from three groups, mostly of simple oxides on GaN. A change of insulator within one group's values was 0.63 eV off, against 1.03 eV for predicting no change, but among the metal oxides alone it was hardly better than predicting no change. Barriers for electrons failed the same check (1.6 eV off, no better than no change), and oxynitrides, the interface's own dipole and the other properties are unchecked.", "properties": {"barrier for holes": {"bar": "missed, with an error in a change of 0.63 eV, where 0.5 was allowed and predicting no change gives 1.03", "least_change_taken_as_resolved": "0.65 eV"}}, "failed": {"barrier for electrons": "an error in a change of 1.63 eV, against a bar of 0.50 and 1.60 for predicting no change"}}, "known_limit": "Against 12 measured cases on GaN and SiC, ten of this method's conduction edges were within about 0.8 eV, as often high as low. MgO's was about 3 eV too low, and that of an oxide of Al and Ti 1.5 eV too high. So a change in the barrier for electrons between insulators was no better than predicting none.", "caveats": ["By our own rule, a cell is partly crystallised if its cations' strongest Bragg peak is over half a perfect crystal's. Glassy ones have 0.15 to 0.4 of it, and some lie between.", "The hybrid's gaps of these glasses can miss those of real films by about 2 eV either way. Silica's is 9.9 eV against a measured 8.9 (Afanas'ev and Stesmans, 2000), and MgO's barriers on GaN are 2.3 eV for holes and 0.1 for electrons, against a measured 1.2 and 2.8 (Supardan and colleagues, 2019)."], "against_photoemission": "This very pair wasn't compared. In the check's HfO₂ on GaN, the barrier for holes is 0.31 eV above the median of 2 series of measurements (whose values span 1.3 eV). This design may miss by another amount.", "quench_ps": 13.8, "partly_crystallised": false, "strongest_bragg_peak_of_the_cations": 0.209, "barriers_ev": {"electrons": 1.927, "holes": 1.309}, "r2scan_gap_at_one_k_point_ev": 2.26, "largest_force_left_ev_angstrom": 0.146, "structure_from_learned_potential": {"lattice_angstrom": [[9.567, 5.524, 0.0], [-9.567, 5.524, 0.0], [0.0, 0.0, 46.447]], "sites_fractional": [["Ga", 0.0009, 0.4986, 0.6038], ["Ga", 0.1671, 0.8305, 0.6052], ["Ga", 0.9972, 0.994, 0.6028], ["Ga", 0.1647, 0.3291, 0.6025], ["Ga", 0.3355, 0.6667, 0.604], ["Ga", 0.3325, 0.1642, 0.6014], ["Ga", 0.502, 0.5016, 0.6043], ["Ga", 0.667, 0.8322, 0.6032], ["Ga", 0.4988, 0.9997, 0.6038], ["Ga", 0.6685, 0.3329, 0.6049], ["Ga", 0.8352, 0.6648, 0.6062], ["Ga", 0.83, 0.1612, 0.6024], ["N", 0.1671, 0.6633, 0.5902], ["N", 0.3311, 0.9966, 0.59], ["N", 0.1647, 0.163, 0.589], ["N", 0.3337, 0.4982, 0.5908], ["N", 0.5007, 0.8324, 0.5897], ["N", 0.5018, 0.3339, 0.5903], ["N", 0.6698, 0.666, 0.5906], ["N", 0.8321, 0.9959, 0.5893], ["N", 0.665, 0.1669, 0.5901], ["N", 0.8348, 0.4992, 0.5911], ["N", 0.9996, 0.8272, 0.5905], ["N", 0.9987, 0.3324, 0.5897], ["Ga", 0.1667, 0.6663, 0.5484], ["Ga", 0.3327, 0.9988, 0.5481], ["Ga", 0.1662, 0.1661, 0.5475], ["Ga", 0.3337, 0.5001, 0.5484], ["Ga", 0.5001, 0.8332, 0.5481], ["Ga", 0.5009, 0.3339, 0.5483], ["Ga", 0.6677, 0.6666, 0.5485], ["Ga", 0.8332, 0.9993, 0.5477], ["Ga", 0.6661, 0.167, 0.5482], ["Ga", 0.8335, 0.5002, 0.5487], ["Ga", 0.9999, 0.8317, 0.5486], ["Ga", 0.9998, 0.3337, 0.548], ["N", 0.0, 0.5, 0.5344], ["N", 0.1667, 0.8333, 0.5344], ["N", 0.0, 0.0, 0.5344], ["N", 0.1667, 0.3333, 0.5344], ["N", 0.3333, 0.6667, 0.5344], ["N", 0.3333, 0.1667, 0.5344], ["N", 0.5, 0.5, 0.5344], ["N", 0.6667, 0.8333, 0.5344], ["N", 0.5, 0.0, 0.5344], ["N", 0.6667, 0.3333, 0.5344], ["N", 0.8333, 0.6667, 0.5344], ["N", 0.8333, 0.1667, 0.5344], ["Ga", 0.0, 0.5, 0.4922], ["Ga", 0.1667, 0.8333, 0.4922], ["Ga", 0.0, 0.0, 0.4922], ["Ga", 0.1667, 0.3333, 0.4922], ["Ga", 0.3333, 0.6667, 0.4922], ["Ga", 0.3333, 0.1667, 0.4922], ["Ga", 0.5, 0.5, 0.4922], ["Ga", 0.6667, 0.8333, 0.4922], ["Ga", 0.5, 0.0, 0.4922], ["Ga", 0.6667, 0.3333, 0.4922], ["Ga", 0.8333, 0.6667, 0.4922], ["Ga", 0.8333, 0.1667, 0.4922], ["N", 0.1667, 0.6667, 0.4785], ["N", 0.3333, 1.0, 0.4785], ["N", 0.1667, 0.1667, 0.4785], ["N", 0.3333, 0.5, 0.4785], ["N", 0.5, 0.8333, 0.4785], ["N", 0.5, 0.3333, 0.4785], ["N", 0.6667, 0.6667, 0.4785], ["N", 0.8333, 1.0, 0.4785], ["N", 0.6667, 0.1667, 0.4785], ["N", 0.8333, 0.5, 0.4785], ["N", 0.0, 0.8333, 0.4785], ["N", 1.0, 0.3333, 0.4785], ["Ga", 0.1667, 0.6667, 0.4363], ["Ga", 0.3333, 1.0, 0.4363], ["Ga", 0.1667, 0.1667, 0.4363], ["Ga", 0.3333, 0.5, 0.4363], ["Ga", 0.5, 0.8333, 0.4363], ["Ga", 0.5, 0.3333, 0.4363], ["Ga", 0.6667, 0.6667, 0.4363], ["Ga", 0.8333, 1.0, 0.4363], ["Ga", 0.6667, 0.1667, 0.4363], ["Ga", 0.8333, 0.5, 0.4363], ["Ga", 0.0, 0.8333, 0.4363], ["Ga", 1.0, 0.3333, 0.4363], ["N", 0.0, 0.5, 0.4225], ["N", 0.1667, 0.8333, 0.4225], ["N", 0.0, 0.0, 0.4225], ["N", 0.1667, 0.3333, 0.4225], ["N", 0.3333, 0.6667, 0.4225], ["N", 0.3333, 0.1667, 0.4225], ["N", 0.5, 0.5, 0.4225], ["N", 0.6667, 0.8333, 0.4225], ["N", 0.5, 0.0, 0.4225], ["N", 0.6667, 0.3333, 0.4225], ["N", 0.8333, 0.6667, 0.4225], ["N", 0.8333, 0.1667, 0.4225], ["Ga", 0.0, 0.5, 0.3804], ["Ga", 0.1667, 0.8333, 0.3804], ["Ga", 0.0, 0.0, 0.3804], ["Ga", 0.1667, 0.3333, 0.3804], ["Ga", 0.3333, 0.6667, 0.3804], ["Ga", 0.3333, 0.1667, 0.3804], ["Ga", 0.5, 0.5, 0.3804], ["Ga", 0.6667, 0.8333, 0.3804], ["Ga", 0.5, 0.0, 0.3804], ["Ga", 0.6667, 0.3333, 0.3804], ["Ga", 0.8333, 0.6667, 0.3804], ["Ga", 0.8333, 0.1667, 0.3804], ["N", 0.1667, 0.6667, 0.3666], ["N", 0.3333, 1.0, 0.3666], ["N", 0.1667, 0.1667, 0.3666], ["N", 0.3333, 0.5, 0.3666], ["N", 0.5, 0.8333, 0.3666], ["N", 0.5, 0.3333, 0.3666], ["N", 0.6667, 0.6667, 0.3666], ["N", 0.8333, 1.0, 0.3666], ["N", 0.6667, 0.1667, 0.3666], ["N", 0.8333, 0.5, 0.3666], ["N", 0.0, 0.8333, 0.3666], ["N", 1.0, 0.3333, 0.3666], ["H", 0.3333, 1.0, 0.3447], ["H", 0.1667, 0.1667, 0.3447], ["H", 0.3333, 0.5, 0.3447], ["H", 0.5, 0.8333, 0.3447], ["H", 0.6667, 0.6667, 0.3447], ["H", 0.6667, 0.1667, 0.3447], ["H", 0.8333, 0.5, 0.3447], ["H", 0.0, 0.8333, 0.3447], ["H", 1.0, 0.3333, 0.3447], ["Ga", 0.9982, 0.497, 0.0068], ["Ga", 0.1613, 0.8277, 0.001], ["Ga", 0.9966, 0.9957, 0.0029], ["Ga", 0.1681, 0.3303, 0.9992], ["Ga", 0.3306, 0.6605, 0.9968], ["Ga", 0.3287, 0.1589, 0.9985], ["Ga", 0.493, 0.4935, 0.9997], ["Ga", 0.6653, 0.831, 0.0008], ["Ga", 0.4952, 0.9955, 0.9986], ["Ga", 0.6627, 0.3317, 0.9987], ["Ga", 0.8286, 0.6653, 0.0004], ["Ga", 0.8277, 0.1597, 0.999], ["N", 0.1671, 0.6623, 0.0139], ["N", 0.3308, 0.9952, 0.0136], ["N", 0.1656, 0.1639, 0.014], ["N", 0.3299, 0.4971, 0.0137], ["N", 0.4948, 0.8289, 0.0124], ["N", 0.4938, 0.327, 0.0131], ["N", 0.6598, 0.6608, 0.014], ["N", 0.8306, 0.9982, 0.0151], ["N", 0.6618, 0.1645, 0.0126], ["N", 0.8316, 0.4988, 0.0138], ["N", 0.9956, 0.8274, 0.0148], ["N", 0.9977, 0.328, 0.0124], ["Ga", 0.1691, 0.6677, 0.0564], ["Ga", 0.334, 0.0004, 0.0556], ["Ga", 0.1677, 0.1668, 0.0559], ["Ga", 0.3334, 0.5002, 0.0555], ["Ga", 0.4989, 0.8327, 0.0551], ["Ga", 0.4987, 0.3323, 0.0553], ["Ga", 0.6652, 0.6658, 0.0559], ["Ga", 0.8327, 0.9998, 0.0565], ["Ga", 0.6656, 0.1662, 0.0551], ["Ga", 0.8315, 0.4999, 0.0565], ["Ga", 0.9995, 0.8324, 0.0564], ["Ga", 0.9999, 0.3306, 0.0561], ["N", 0.0, 0.5, 0.0697], ["N", 0.1667, 0.8333, 0.0697], ["N", 0.0, 0.0, 0.0697], ["N", 0.1667, 0.3333, 0.0697], ["N", 0.3333, 0.6667, 0.0697], ["N", 0.3333, 0.1667, 0.0697], ["N", 0.5, 0.5, 0.0697], ["N", 0.6667, 0.8333, 0.0697], ["N", 0.5, 0.0, 0.0697], ["N", 0.6667, 0.3333, 0.0697], ["N", 0.8333, 0.6667, 0.0697], ["N", 0.8333, 0.1667, 0.0697], ["Ga", 0.0, 0.5, 0.1118], ["Ga", 0.1667, 0.8333, 0.1118], ["Ga", 0.0, 0.0, 0.1118], ["Ga", 0.1667, 0.3333, 0.1118], ["Ga", 0.3333, 0.6667, 0.1118], ["Ga", 0.3333, 0.1667, 0.1118], ["Ga", 0.5, 0.5, 0.1118], ["Ga", 0.6667, 0.8333, 0.1118], ["Ga", 0.5, 0.0, 0.1118], ["Ga", 0.6667, 0.3333, 0.1118], ["Ga", 0.8333, 0.6667, 0.1118], ["Ga", 0.8333, 0.1667, 0.1118], ["N", 0.1667, 0.6667, 0.1256], ["N", 0.3333, 1.0, 0.1256], ["N", 0.1667, 0.1667, 0.1256], ["N", 0.3333, 0.5, 0.1256], ["N", 0.5, 0.8333, 0.1256], ["N", 0.5, 0.3333, 0.1256], ["N", 0.6667, 0.6667, 0.1256], ["N", 0.8333, 1.0, 0.1256], ["N", 0.6667, 0.1667, 0.1256], ["N", 0.8333, 0.5, 0.1256], ["N", 0.0, 0.8333, 0.1256], ["N", 1.0, 0.3333, 0.1256], ["Ga", 0.1667, 0.6667, 0.1677], ["Ga", 0.3333, 1.0, 0.1677], ["Ga", 0.1667, 0.1667, 0.1677], ["Ga", 0.3333, 0.5, 0.1677], ["Ga", 0.5, 0.8333, 0.1677], ["Ga", 0.5, 0.3333, 0.1677], ["Ga", 0.6667, 0.6667, 0.1677], ["Ga", 0.8333, 1.0, 0.1677], ["Ga", 0.6667, 0.1667, 0.1677], ["Ga", 0.8333, 0.5, 0.1677], ["Ga", 0.0, 0.8333, 0.1677], ["Ga", 1.0, 0.3333, 0.1677], ["N", 0.0, 0.5, 0.1815], ["N", 0.1667, 0.8333, 0.1815], ["N", 0.0, 0.0, 0.1815], ["N", 0.1667, 0.3333, 0.1815], ["N", 0.3333, 0.6667, 0.1815], ["N", 0.3333, 0.1667, 0.1815], ["N", 0.5, 0.5, 0.1815], ["N", 0.6667, 0.8333, 0.1815], ["N", 0.5, 0.0, 0.1815], ["N", 0.6667, 0.3333, 0.1815], ["N", 0.8333, 0.6667, 0.1815], ["N", 0.8333, 0.1667, 0.1815], ["Ga", 0.0, 0.5, 0.2237], ["Ga", 0.1667, 0.8333, 0.2237], ["Ga", 0.0, 0.0, 0.2237], ["Ga", 0.1667, 0.3333, 0.2237], ["Ga", 0.3333, 0.6667, 0.2237], ["Ga", 0.3333, 0.1667, 0.2237], ["Ga", 0.5, 0.5, 0.2237], ["Ga", 0.6667, 0.8333, 0.2237], ["Ga", 0.5, 0.0, 0.2237], ["Ga", 0.6667, 0.3333, 0.2237], ["Ga", 0.8333, 0.6667, 0.2237], ["Ga", 0.8333, 0.1667, 0.2237], ["N", 0.1667, 0.6667, 0.2374], ["N", 0.3333, 1.0, 0.2374], ["N", 0.1667, 0.1667, 0.2374], ["N", 0.3333, 0.5, 0.2374], ["N", 0.5, 0.8333, 0.2374], ["N", 0.5, 0.3333, 0.2374], ["N", 0.6667, 0.6667, 0.2374], ["N", 0.8333, 1.0, 0.2374], ["N", 0.6667, 0.1667, 0.2374], ["N", 0.8333, 0.5, 0.2374], ["N", 0.0, 0.8333, 0.2374], ["N", 1.0, 0.3333, 0.2374], ["H", 0.3333, 1.0, 0.2594], ["H", 0.1667, 0.1667, 0.2594], ["H", 0.3333, 0.5, 0.2594], ["H", 0.5, 0.8333, 0.2594], ["H", 0.6667, 0.6667, 0.2594], ["H", 0.6667, 0.1667, 0.2594], ["H", 0.8333, 0.5, 0.2594], ["H", 0.0, 0.8333, 0.2594], ["H", 1.0, 0.3333, 0.2594], ["Hf", 0.1457, 0.1405, 0.9364], ["Al", 0.4209, 0.7041, 0.7223], ["O", 0.4204, 0.8746, 0.7977], ["O", 0.6696, 0.3549, 0.6449], ["O", 0.1661, 0.9948, 0.9136], ["O", 0.498, 0.0673, 0.7425], ["O", 0.0853, 0.0301, 0.8586], ["O", 0.1036, 0.7295, 0.7963], ["O", 0.9916, 0.2176, 0.8654], ["O", 0.525, 0.5097, 0.8115], ["Hf", 0.5047, 0.292, 0.8135], ["Hf", 0.6523, 0.5104, 0.9374], ["O", 0.0234, 0.6755, 0.6929], ["O", 0.8046, 0.5906, 0.8052], ["O", 0.0743, 0.3233, 0.7496], ["O", 0.1715, 0.8029, 0.6437], ["O", 0.5357, 0.8225, 0.7493], ["O", 0.6858, 0.8538, 0.9616], ["O", 0.5207, 0.5119, 0.6443], ["Hf", 0.2071, 0.3495, 0.7152], ["O", 0.1867, 0.6262, 0.7504], ["Al", 0.3732, 0.514, 0.8267], ["O", 0.1607, 0.8096, 0.9624], ["O", 0.5993, 0.0853, 0.8467], ["O", 0.3244, 0.2745, 0.7976], ["O", 0.1824, 0.9221, 0.7459], ["Hf", 0.8279, 0.5009, 0.6755], ["O", 0.8198, 0.3167, 0.6858], ["O", 0.7179, 0.0711, 0.7903], ["Hf", 0.2924, 0.9397, 0.9358], ["Hf", 0.6605, 0.0154, 0.9352], ["O", 0.8259, 0.6504, 0.6468], ["O", 0.0042, 0.4932, 0.6464], ["O", 0.431, 0.6621, 0.8489], ["O", 0.4141, 0.0874, 0.8973], ["O", 0.3186, 0.6267, 0.9579], ["Al", 0.1616, 0.3487, 0.8764], ["O", 0.9437, 0.6087, 0.8587], ["O", 0.3424, 0.6791, 0.644], ["O", 0.096, 0.9862, 0.7978], ["Hf", 0.5965, 0.2113, 0.8804], ["O", 0.1736, 0.0206, 0.6977], ["O", 0.501, 0.9905, 0.6425], ["O", 0.7822, 0.9645, 0.8563], ["O", 0.0395, 0.1923, 0.6918], ["Hf", 0.9744, 0.2958, 0.6648], ["O", 0.9622, 0.0353, 0.9124], ["O", 0.7222, 0.7945, 0.7905], ["Hf", 0.4312, 0.4471, 0.7668], ["O", 0.6994, 0.1521, 0.9043], ["O", 0.3207, 0.3165, 0.6861], ["O", 0.2177, 0.8095, 0.8992], ["Hf", 0.4933, 0.3354, 0.6655], ["O", 0.7868, 0.6864, 0.9071], ["O", 0.213, 0.514, 0.8933], ["O", 0.1381, 0.3006, 0.6417], ["O", 0.1873, 0.3224, 0.9596], ["Hf", 0.9615, 0.5364, 0.8202], ["Hf", 0.6774, 0.6809, 0.6708], ["Al", 0.5453, 0.0114, 0.7748], ["O", 0.2995, 0.1187, 0.9589], ["O", 0.8344, 0.1565, 0.641], ["Al", 0.0732, 0.8474, 0.7771], ["O", 0.1653, 0.5815, 0.8288], ["O", 0.6256, 0.5909, 0.7503], ["O", 0.4584, 0.8109, 0.8929], ["Hf", 0.1824, 0.6684, 0.6679], ["O", 0.0096, 0.9859, 0.6417], ["O", 0.8286, 0.7908, 0.702], ["Hf", 0.152, 0.1359, 0.6636], ["O", 0.6988, 0.6799, 0.8516], ["O", 0.3459, 0.7702, 0.6967], ["O", 0.117, 0.4659, 0.6979], ["O", 0.3333, 0.1802, 0.6414], ["O", 0.2272, 0.2959, 0.9063], ["O", 0.6671, 0.4043, 0.9024], ["Hf", 0.5202, 0.8602, 0.6666], ["Hf", 0.8354, 0.8523, 0.9365], ["O", 0.4932, 0.1991, 0.6978], ["Hf", 0.6584, 0.1687, 0.7111], ["Al", 0.6969, 0.6635, 0.8139], ["Hf", 0.2348, 0.9798, 0.8735], ["O", 0.3335, 0.5402, 0.7907], ["O", 0.6548, 0.8166, 0.6436], ["Hf", 0.3275, 0.4941, 0.9316], ["O", 0.2561, 0.359, 0.8447], ["O", 0.5085, 0.5786, 0.9067], ["Hf", 0.3364, 0.1051, 0.7283], ["O", 0.9192, 0.4711, 0.7759], ["O", 0.4809, 0.4848, 0.9591], ["Hf", 0.2815, 0.7033, 0.8722], ["O", 0.8369, 0.4879, 0.724], ["O", 0.9937, 0.9893, 0.9634], ["O", 0.6301, 0.3724, 0.8488], ["O", 0.642, 0.0044, 0.6953], ["Hf", 0.0157, 0.8295, 0.7136], ["O", 0.8036, 0.6754, 0.9611], ["O", 0.2957, 0.8678, 0.8472], ["O", 0.9213, 0.7484, 0.7537], ["Hf", 0.7715, 0.5281, 0.7616], ["Hf", 0.8035, 0.1351, 0.8331], ["Hf", 0.7609, 0.5602, 0.8723], ["Hf", 0.7099, 0.8038, 0.749], ["Hf", 0.593, 0.7491, 0.8802], ["O", 0.3634, 0.1242, 0.841], ["Hf", 0.1472, 0.1497, 0.8206], ["O", 0.5778, 0.3673, 0.7725], ["O", 0.6717, 0.3779, 0.9612], ["O", 0.3119, 0.265, 0.7416], ["Hf", 0.2593, 0.6817, 0.7906], ["O", 0.8057, 0.1441, 0.9603], ["O", 0.5049, 0.1244, 0.7974], ["Al", 0.4337, 0.0012, 0.8267], ["O", 0.8617, 0.3353, 0.8309], ["O", 0.7069, 0.8883, 0.9107], ["O", 0.4831, 0.9839, 0.9569], ["O", 0.5516, 0.7167, 0.6967], ["Al", 0.9424, 0.0445, 0.8753], ["O", 0.8801, 0.9921, 0.7452], ["O", 0.9809, 0.1648, 0.8067], ["O", 0.8109, 0.2342, 0.7409], ["Hf", 0.9002, 0.1504, 0.7659], ["O", 0.6529, 0.497, 0.6893], ["O", 0.3625, 0.5273, 0.733], ["Hf", 0.0038, 0.4613, 0.7376]]}, "structure_after_r2scan": {"lattice_angstrom": [[9.567, 5.524, 0.0], [-9.567, 5.524, 0.0], [0.0, 0.0, 46.447]], "sites_fractional": [["Ga", 0.0048, 0.5015, 0.6036], ["Ga", 0.17, 0.8339, 0.6055], ["Ga", 0.002, 0.9986, 0.6031], ["Ga", 0.1682, 0.3326, 0.6027], ["Ga", 0.3403, 0.6704, 0.6046], ["Ga", 0.3369, 0.1692, 0.602], ["Ga", 0.5064, 0.5069, 0.6045], ["Ga", 0.6698, 0.8358, 0.6038], ["Ga", 0.502, 0.0013, 0.6048], ["Ga", 0.6719, 0.3364, 0.6054], ["Ga", 0.8389, 0.6679, 0.6055], ["Ga", 0.8333, 0.1647, 0.6029], ["N", 0.1713, 0.667, 0.5906], ["N", 0.335, 0.0006, 0.5907], ["N", 0.1691, 0.1672, 0.5891], ["N", 0.3371, 0.5017, 0.591], ["N", 0.504, 0.8353, 0.5899], ["N", 0.5061, 0.3386, 0.5906], ["N", 0.6738, 0.6706, 0.5906], ["N", 0.8356, 0.9994, 0.5898], ["N", 0.6675, 0.1693, 0.5906], ["N", 0.8382, 0.5016, 0.591], ["N", 0.0035, 0.8316, 0.5905], ["N", 0.0018, 0.3348, 0.5898], ["Ga", 0.1675, 0.6669, 0.5486], ["Ga", 0.3333, 0.9994, 0.5485], ["Ga", 0.1667, 0.1666, 0.5477], ["Ga", 0.3341, 0.5006, 0.5486], ["Ga", 0.5005, 0.8337, 0.5483], ["Ga", 0.5014, 0.3346, 0.5485], ["Ga", 0.6681, 0.6675, 0.5485], ["Ga", 0.8334, 0.9996, 0.548], ["Ga", 0.6662, 0.1672, 0.5486], ["Ga", 0.8338, 0.5003, 0.5487], ["Ga", 0.0004, 0.8325, 0.5486], ["Ga", 0.0001, 0.3339, 0.548], ["N", 0.0, 0.5, 0.5344], ["N", 0.1667, 0.8333, 0.5344], ["N", 0.0, 0.0, 0.5344], ["N", 0.1667, 0.3333, 0.5344], ["N", 0.3333, 0.6667, 0.5344], ["N", 0.3333, 0.1667, 0.5344], ["N", 0.5, 0.5, 0.5344], ["N", 0.6667, 0.8333, 0.5344], ["N", 0.5, 0.0, 0.5344], ["N", 0.6667, 0.3333, 0.5344], ["N", 0.8333, 0.6667, 0.5344], ["N", 0.8333, 0.1667, 0.5344], ["Ga", 0.0, 0.5, 0.4922], ["Ga", 0.1667, 0.8333, 0.4922], ["Ga", 0.0, 0.0, 0.4922], ["Ga", 0.1667, 0.3333, 0.4922], ["Ga", 0.3333, 0.6667, 0.4922], ["Ga", 0.3333, 0.1667, 0.4922], ["Ga", 0.5, 0.5, 0.4922], ["Ga", 0.6667, 0.8333, 0.4922], ["Ga", 0.5, 0.0, 0.4922], ["Ga", 0.6667, 0.3333, 0.4922], ["Ga", 0.8333, 0.6667, 0.4922], ["Ga", 0.8333, 0.1667, 0.4922], ["N", 0.1667, 0.6667, 0.4785], ["N", 0.3333, 1.0, 0.4785], ["N", 0.1667, 0.1667, 0.4785], ["N", 0.3333, 0.5, 0.4785], ["N", 0.5, 0.8333, 0.4785], ["N", 0.5, 0.3333, 0.4785], ["N", 0.6667, 0.6667, 0.4785], ["N", 0.8333, 1.0, 0.4785], ["N", 0.6667, 0.1667, 0.4785], ["N", 0.8333, 0.5, 0.4785], ["N", 0.0, 0.8333, 0.4785], ["N", 1.0, 0.3333, 0.4785], ["Ga", 0.1667, 0.6667, 0.4363], ["Ga", 0.3333, 1.0, 0.4363], ["Ga", 0.1667, 0.1667, 0.4363], ["Ga", 0.3333, 0.5, 0.4363], ["Ga", 0.5, 0.8333, 0.4363], ["Ga", 0.5, 0.3333, 0.4363], ["Ga", 0.6667, 0.6667, 0.4363], ["Ga", 0.8333, 1.0, 0.4363], ["Ga", 0.6667, 0.1667, 0.4363], ["Ga", 0.8333, 0.5, 0.4363], ["Ga", 0.0, 0.8333, 0.4363], ["Ga", 1.0, 0.3333, 0.4363], ["N", 0.0, 0.5, 0.4225], ["N", 0.1667, 0.8333, 0.4225], ["N", 0.0, 0.0, 0.4225], ["N", 0.1667, 0.3333, 0.4225], ["N", 0.3333, 0.6667, 0.4225], ["N", 0.3333, 0.1667, 0.4225], ["N", 0.5, 0.5, 0.4225], ["N", 0.6667, 0.8333, 0.4225], ["N", 0.5, 0.0, 0.4225], ["N", 0.6667, 0.3333, 0.4225], ["N", 0.8333, 0.6667, 0.4225], ["N", 0.8333, 0.1667, 0.4225], ["Ga", 0.0, 0.5, 0.3804], ["Ga", 0.1667, 0.8333, 0.3804], ["Ga", 0.0, 0.0, 0.3804], ["Ga", 0.1667, 0.3333, 0.3804], ["Ga", 0.3333, 0.6667, 0.3804], ["Ga", 0.3333, 0.1667, 0.3804], ["Ga", 0.5, 0.5, 0.3804], ["Ga", 0.6667, 0.8333, 0.3804], ["Ga", 0.5, 0.0, 0.3804], ["Ga", 0.6667, 0.3333, 0.3804], ["Ga", 0.8333, 0.6667, 0.3804], ["Ga", 0.8333, 0.1667, 0.3804], ["N", 0.1667, 0.6667, 0.3666], ["N", 0.3333, 1.0, 0.3666], ["N", 0.1667, 0.1667, 0.3666], ["N", 0.3333, 0.5, 0.3666], ["N", 0.5, 0.8333, 0.3666], ["N", 0.5, 0.3333, 0.3666], ["N", 0.6667, 0.6667, 0.3666], ["N", 0.8333, 1.0, 0.3666], ["N", 0.6667, 0.1667, 0.3666], ["N", 0.8333, 0.5, 0.3666], ["N", 0.0, 0.8333, 0.3666], ["N", 1.0, 0.3333, 0.3666], ["H", 0.3333, 1.0, 0.3447], ["H", 0.1667, 0.1667, 0.3447], ["H", 0.3333, 0.5, 0.3447], ["H", 0.5, 0.8333, 0.3447], ["H", 0.6667, 0.6667, 0.3447], ["H", 0.6667, 0.1667, 0.3447], ["H", 0.8333, 0.5, 0.3447], ["H", 0.0, 0.8333, 0.3447], ["H", 1.0, 0.3333, 0.3447], ["Ga", 0.9982, 0.4997, 0.0065], ["Ga", 0.1613, 0.8302, 0.0009], ["Ga", 0.9967, 0.9992, 0.0028], ["Ga", 0.1682, 0.3336, 0.9994], ["Ga", 0.3307, 0.6635, 0.9973], ["Ga", 0.3281, 0.1616, 0.9987], ["Ga", 0.4928, 0.496, 0.9996], ["Ga", 0.665, 0.8337, 0.0004], ["Ga", 0.495, 0.9984, 0.9986], ["Ga", 0.6627, 0.3355, 0.9985], ["Ga", 0.8288, 0.6688, 0.0001], ["Ga", 0.8271, 0.1623, 0.9989], ["N", 0.1668, 0.6648, 0.014], ["N", 0.3307, 0.9978, 0.0137], ["N", 0.1656, 0.1669, 0.0141], ["N", 0.3303, 0.4999, 0.0139], ["N", 0.4952, 0.832, 0.0125], ["N", 0.4935, 0.3296, 0.0132], ["N", 0.6598, 0.6635, 0.0139], ["N", 0.8305, 0.0007, 0.0151], ["N", 0.6616, 0.1677, 0.0126], ["N", 0.832, 0.5022, 0.0137], ["N", 0.9959, 0.8308, 0.0147], ["N", 0.9973, 0.3305, 0.0126], ["Ga", 0.169, 0.668, 0.0563], ["Ga", 0.334, 0.0007, 0.0556], ["Ga", 0.1676, 0.1672, 0.0558], ["Ga", 0.3335, 0.5005, 0.0555], ["Ga", 0.4991, 0.8332, 0.055], ["Ga", 0.4985, 0.3326, 0.0552], ["Ga", 0.6651, 0.6662, 0.0557], ["Ga", 0.8326, 0.0, 0.0563], ["Ga", 0.6654, 0.1666, 0.055], ["Ga", 0.8314, 0.5003, 0.0563], ["Ga", 0.9994, 0.8328, 0.0563], ["Ga", 0.9998, 0.3309, 0.056], ["N", 0.0, 0.5, 0.0697], ["N", 0.1667, 0.8333, 0.0697], ["N", 0.0, 0.0, 0.0697], ["N", 0.1667, 0.3333, 0.0697], ["N", 0.3333, 0.6667, 0.0697], ["N", 0.3333, 0.1667, 0.0697], ["N", 0.5, 0.5, 0.0697], ["N", 0.6667, 0.8333, 0.0697], ["N", 0.5, 0.0, 0.0697], ["N", 0.6667, 0.3333, 0.0697], ["N", 0.8333, 0.6667, 0.0697], ["N", 0.8333, 0.1667, 0.0697], ["Ga", 0.0, 0.5, 0.1118], ["Ga", 0.1667, 0.8333, 0.1118], ["Ga", 0.0, 0.0, 0.1118], ["Ga", 0.1667, 0.3333, 0.1118], ["Ga", 0.3333, 0.6667, 0.1118], ["Ga", 0.3333, 0.1667, 0.1118], ["Ga", 0.5, 0.5, 0.1118], ["Ga", 0.6667, 0.8333, 0.1118], ["Ga", 0.5, 0.0, 0.1118], ["Ga", 0.6667, 0.3333, 0.1118], ["Ga", 0.8333, 0.6667, 0.1118], ["Ga", 0.8333, 0.1667, 0.1118], ["N", 0.1667, 0.6667, 0.1256], ["N", 0.3333, 1.0, 0.1256], ["N", 0.1667, 0.1667, 0.1256], ["N", 0.3333, 0.5, 0.1256], ["N", 0.5, 0.8333, 0.1256], ["N", 0.5, 0.3333, 0.1256], ["N", 0.6667, 0.6667, 0.1256], ["N", 0.8333, 1.0, 0.1256], ["N", 0.6667, 0.1667, 0.1256], ["N", 0.8333, 0.5, 0.1256], ["N", 0.0, 0.8333, 0.1256], ["N", 1.0, 0.3333, 0.1256], ["Ga", 0.1667, 0.6667, 0.1677], ["Ga", 0.3333, 1.0, 0.1677], ["Ga", 0.1667, 0.1667, 0.1677], ["Ga", 0.3333, 0.5, 0.1677], ["Ga", 0.5, 0.8333, 0.1677], ["Ga", 0.5, 0.3333, 0.1677], ["Ga", 0.6667, 0.6667, 0.1677], ["Ga", 0.8333, 1.0, 0.1677], ["Ga", 0.6667, 0.1667, 0.1677], ["Ga", 0.8333, 0.5, 0.1677], ["Ga", 0.0, 0.8333, 0.1677], ["Ga", 1.0, 0.3333, 0.1677], ["N", 0.0, 0.5, 0.1815], ["N", 0.1667, 0.8333, 0.1815], ["N", 0.0, 0.0, 0.1815], ["N", 0.1667, 0.3333, 0.1815], ["N", 0.3333, 0.6667, 0.1815], ["N", 0.3333, 0.1667, 0.1815], ["N", 0.5, 0.5, 0.1815], ["N", 0.6667, 0.8333, 0.1815], ["N", 0.5, 0.0, 0.1815], ["N", 0.6667, 0.3333, 0.1815], ["N", 0.8333, 0.6667, 0.1815], ["N", 0.8333, 0.1667, 0.1815], ["Ga", 0.0, 0.5, 0.2237], ["Ga", 0.1667, 0.8333, 0.2237], ["Ga", 0.0, 0.0, 0.2237], ["Ga", 0.1667, 0.3333, 0.2237], ["Ga", 0.3333, 0.6667, 0.2237], ["Ga", 0.3333, 0.1667, 0.2237], ["Ga", 0.5, 0.5, 0.2237], ["Ga", 0.6667, 0.8333, 0.2237], ["Ga", 0.5, 0.0, 0.2237], ["Ga", 0.6667, 0.3333, 0.2237], ["Ga", 0.8333, 0.6667, 0.2237], ["Ga", 0.8333, 0.1667, 0.2237], ["N", 0.1667, 0.6667, 0.2374], ["N", 0.3333, 1.0, 0.2374], ["N", 0.1667, 0.1667, 0.2374], ["N", 0.3333, 0.5, 0.2374], ["N", 0.5, 0.8333, 0.2374], ["N", 0.5, 0.3333, 0.2374], ["N", 0.6667, 0.6667, 0.2374], ["N", 0.8333, 1.0, 0.2374], ["N", 0.6667, 0.1667, 0.2374], ["N", 0.8333, 0.5, 0.2374], ["N", 0.0, 0.8333, 0.2374], ["N", 1.0, 0.3333, 0.2374], ["H", 0.3333, 1.0, 0.2594], ["H", 0.1667, 0.1667, 0.2594], ["H", 0.3333, 0.5, 0.2594], ["H", 0.5, 0.8333, 0.2594], ["H", 0.6667, 0.6667, 0.2594], ["H", 0.6667, 0.1667, 0.2594], ["H", 0.8333, 0.5, 0.2594], ["H", 0.0, 0.8333, 0.2594], ["H", 1.0, 0.3333, 0.2594], ["Hf", 0.1459, 0.1502, 0.9364], ["Al", 0.366, 0.7085, 0.7303], ["O", 0.4288, 0.8895, 0.8009], ["O", 0.6757, 0.363, 0.6454], ["O", 0.165, 0.0035, 0.9138], ["O", 0.5082, 0.0895, 0.7434], ["O", 0.091, 0.0489, 0.8585], ["O", 0.1145, 0.749, 0.7972], ["O", 0.9935, 0.2339, 0.8658], ["O", 0.5289, 0.523, 0.8123], ["Hf", 0.5105, 0.3068, 0.8136], ["Hf", 0.6535, 0.5223, 0.9374], ["O", 0.0356, 0.6742, 0.6948], ["O", 0.8121, 0.6146, 0.805], ["O", 0.0774, 0.3336, 0.7497], ["O", 0.174, 0.8074, 0.6442], ["O", 0.5095, 0.8393, 0.7514], ["O", 0.6853, 0.8613, 0.9616], ["O", 0.5309, 0.5269, 0.6442], ["Hf", 0.2164, 0.3663, 0.7158], ["O", 0.2057, 0.65, 0.7508], ["Al", 0.3783, 0.5266, 0.8274], ["O", 0.1611, 0.8159, 0.9624], ["O", 0.6074, 0.1044, 0.8475], ["O", 0.3292, 0.2889, 0.7984], ["O", 0.2023, 0.9436, 0.7471], ["Hf", 0.8366, 0.5134, 0.6752], ["O", 0.8336, 0.3321, 0.6869], ["O", 0.7205, 0.0862, 0.7901], ["Hf", 0.2922, 0.9484, 0.936], ["Hf", 0.6599, 0.0267, 0.9347], ["O", 0.8373, 0.6572, 0.6458], ["O", 0.0121, 0.4983, 0.6459], ["O", 0.4321, 0.6744, 0.8495], ["O", 0.415, 0.0997, 0.899], ["O", 0.3183, 0.6336, 0.9585], ["Al", 0.1637, 0.3626, 0.8768], ["O", 0.9452, 0.6241, 0.8591], ["O", 0.3506, 0.6827, 0.6447], ["O", 0.0996, 0.0016, 0.7976], ["Hf", 0.5944, 0.2258, 0.881], ["O", 0.193, 0.035, 0.6979], ["O", 0.5046, 0.9873, 0.6434], ["O", 0.7869, 0.9808, 0.856], ["O", 0.0507, 0.2052, 0.6928], ["Hf", 0.9808, 0.3031, 0.6653], ["O", 0.9643, 0.0475, 0.9122], ["O", 0.7002, 0.7981, 0.7884], ["Hf", 0.439, 0.465, 0.7674], ["O", 0.6978, 0.1674, 0.905], ["O", 0.3298, 0.3323, 0.6868], ["O", 0.2181, 0.8206, 0.8997], ["Hf", 0.5021, 0.3542, 0.6657], ["O", 0.7863, 0.6992, 0.9071], ["O", 0.2149, 0.5265, 0.8943], ["O", 0.1451, 0.3104, 0.6421], ["O", 0.187, 0.3302, 0.9599], ["Hf", 0.9653, 0.5548, 0.8205], ["Hf", 0.6982, 0.7025, 0.6715], ["Al", 0.5443, 0.0198, 0.7753], ["O", 0.2988, 0.1259, 0.9592], ["O", 0.8403, 0.1659, 0.6416], ["Al", 0.0858, 0.8656, 0.777], ["O", 0.1678, 0.5991, 0.8307], ["O", 0.6328, 0.6067, 0.7492], ["O", 0.4608, 0.8248, 0.8935], ["Hf", 0.1893, 0.6715, 0.667], ["O", 0.0213, 0.0013, 0.6418], ["O", 0.8686, 0.8106, 0.6967], ["Hf", 0.1621, 0.1477, 0.6645], ["O", 0.7011, 0.6961, 0.8513], ["O", 0.3487, 0.7761, 0.6971], ["O", 0.1271, 0.48, 0.6988], ["O", 0.3427, 0.1957, 0.6417], ["O", 0.2288, 0.3071, 0.9064], ["O", 0.6666, 0.4184, 0.9024], ["Hf", 0.53, 0.8684, 0.6699], ["Hf", 0.8365, 0.8636, 0.9363], ["O", 0.5055, 0.223, 0.6988], ["Hf", 0.6666, 0.1912, 0.7121], ["Al", 0.6982, 0.6821, 0.8133], ["Hf", 0.2383, 0.995, 0.874], ["O", 0.337, 0.5549, 0.7918], ["O", 0.661, 0.8266, 0.6443], ["Hf", 0.3281, 0.5036, 0.9317], ["O", 0.258, 0.3729, 0.8453], ["O", 0.5103, 0.5915, 0.9072], ["Hf", 0.3491, 0.127, 0.7291], ["O", 0.9349, 0.4972, 0.7757], ["O", 0.4801, 0.491, 0.9591], ["Hf", 0.2822, 0.7162, 0.8729], ["O", 0.8336, 0.4925, 0.7247], ["O", 0.9946, 0.9992, 0.9634], ["O", 0.6374, 0.3891, 0.8487], ["O", 0.6462, 0.0249, 0.6968], ["Hf", 0.0396, 0.8396, 0.7132], ["O", 0.8056, 0.6865, 0.9611], ["O", 0.302, 0.8845, 0.8484], ["O", 0.9423, 0.7625, 0.7526], ["Hf", 0.7798, 0.5512, 0.7614], ["Hf", 0.8072, 0.1514, 0.8327], ["Hf", 0.7613, 0.5745, 0.8718], ["Hf", 0.678, 0.8115, 0.746], ["Hf", 0.5951, 0.7628, 0.8805], ["O", 0.377, 0.1426, 0.8435], ["Hf", 0.1491, 0.1654, 0.8203], ["O", 0.5865, 0.3867, 0.7734], ["O", 0.6718, 0.3897, 0.9615], ["O", 0.3201, 0.2843, 0.7426], ["Hf", 0.2684, 0.7004, 0.7935], ["O", 0.8058, 0.1509, 0.9603], ["O", 0.5048, 0.1358, 0.7979], ["Al", 0.4412, 0.0186, 0.8282], ["O", 0.869, 0.3527, 0.8299], ["O", 0.71, 0.9031, 0.9106], ["O", 0.483, 0.991, 0.9572], ["O", 0.5943, 0.7522, 0.7007], ["Al", 0.9458, 0.0604, 0.8752], ["O", 0.8546, 0.9928, 0.7438], ["O", 0.9832, 0.1772, 0.8062], ["O", 0.8211, 0.2551, 0.742], ["Hf", 0.9003, 0.1572, 0.7654], ["O", 0.6647, 0.515, 0.689], ["O", 0.3709, 0.548, 0.7339], ["Hf", 0.0009, 0.468, 0.7374]]}, "definitions": "The barrier for holes is the channel's valence edge less the insulator's, and that for electrons is the insulator's conduction edge less the channel's. By our own rule, the glass's valence edge passes over one filled level for every 20 anions, which in oxides usually puts it 0.2 to 0.7 eV under the highest, and with nitrogen can put it further. Its conduction edge passes over up to as many empty levels that are spread over fewer than ten atoms.", "run_times": ["r²SCAN and HSE06 on the channel's crystal (4 atoms): 11 s on 16 vCPUs (Intel Xeon).", "melt, quench and vibrations of the glass with PET-MAD, 6 runs (116 atoms): 1,861 to 2,797 s each on 4 vCPUs (AMD EPYC).", "r²SCAN relaxation of the glass in the DFT code, 6 runs (116 atoms): 190 to 754 s each on 16 vCPUs (AMD EPYC, Intel Xeon).", "levels of the glass in the DFT code, once with HSE06 and twice with dielectric-dependent PBE0, 6 runs (116 atoms): 586 to 992 s each on 16 vCPUs (AMD EPYC, Intel Xeon).", "melt and quench of the insulator on the channel with PET-MAD, 10 runs (293 atoms): 662 to 1,706 s each on 16 vCPUs (AMD EPYC, Intel Xeon).", "r²SCAN relaxation of the stack in the DFT code, 10 runs (383 atoms): 480 to 2,943 s each on 16 vCPUs (AMD EPYC, Intel Xeon)."]}